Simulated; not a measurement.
{"formula": "CuAlBr4", "space_group": "P-42c", "property": "band gap", "method": {"name": "HSE06, without phonons or spin–orbit coupling, but for the values that name the coupling", "program": "dft", "known_error": "In our tests on 80 compounds of Cu or Ag, HSE06 missed the measured gap by 0.35 eV on average, and was usually too narrow."}, "values": {"band_gap_eV": 3.99, "gap_type": "indirect", "valence_top_at": "M", "conduction_bottom_at": "Γ", "least_direct_gap_eV": 4.12, "least_direct_gap_at": "Γ", "band_gap_with_spin_orbit_eV": 3.98}, "measured": ["Measured: optical gap 4.39 eV (powder, diffuse reflectance onset)."], "structure": {"cell": {"a": 5.62, "c": 10.561}, "sites": [["Cu", "2e", 0, 0, 0], ["Al", "2b", 0.5, 0, 0.25], ["Br", "8n", 0.2478, 0.265, 0.6267]], "relaxed_in": "r²SCAN+rVV10", "starting_structure": "a measured one from the Crystallography Open Database"}, "ground_state": {"method": "r²SCAN+rVV10", "program": "dft", "energy_above_hull_meV_per_atom": 0, "band_gap_eV": 2.71, "magnetic_order": "none"}, "notes_on_the_results": {"notes": ["The gap with spin–orbit coupling is HSE06's, less the 0.01 eV that the coupling takes from the gap in r²SCAN on this structure.", "The remaining notes are on the crystal's structure and ground state.", "An estimate puts this formula's other structure higher. It rests on a stored DFT result in the DFT code's r²SCAN, shifted by a fit to the scale of the DFT code's r²SCAN+rVV10. Only the shift depends on a structure that a learned potential relaxed."]}, "run_times": {"this_property": ["HSE06 single point with band energies (12 atoms, 32 k-points, bands at 1 k-point): 32 s on 16 vCPUs (AMD EPYC).", "r²SCAN single point, 2 runs (12 atoms): 8 s (36 k-points) and 10 s (128 k-points) on 4 vCPUs (AMD EPYC).", "r²SCAN single point with band energies, 2 runs (12 atoms, 36 k-points): 9 s (bands at 6 k-points) and 24 s (bands at 43 k-points) on 4 vCPUs (AMD EPYC).", "r²SCAN+SOC single point with band energies (12 atoms, 36 k-points, with a search for the band edges): 1.7 min on 16 vCPUs (AMD EPYC).", "Together these used 39 vCPU-minutes.", "Of these, the runs added for a study of the band edges with spin–orbit coupling used 31 vCPU-minutes."]}}